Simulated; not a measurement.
{"formula": "Ta4NbMn5", "space_group": "P4/mmm", "property": "Bader charges", "method": {"name": "r²SCAN, with Bader's analysis of the density", "program": "our DFT code", "known_error": "In our tests on over 100 crystals, our DFT code's and VASP's mean charges of an element differed by 0.01 e in the median, and by about 0.3 e at most, in perchlorates, where our DFT code's match a calculation with all the electrons."}, "notes": ["A Bader charge is not an oxidation state: in a salt it's usually smaller, and in an alloy it also counts how the atoms share the space.", "Our own script averages the atoms' charges, and gives any maximum of the density on a bond between two like atoms of a non-metal or metalloid to those atoms.", "Electrons between the atoms, as in an electride, count as an atom's unless the density has a maximum there.", "The values leave out spin–orbit coupling."], "values": {"mean_charges_e": {"Ta": 0.74, "Nb": 0.76, "Mn": -0.74}, "mean_basin_volumes_Å3": {"Ta": 14.5, "Nb": 14.1, "Mn": 13.8}}, "structure": {"cell": {"a": 3.046, "c": 15.233}, "sites": [["Ta", "2g", 0, 0, 0.2002], ["Ta", "2g", 0, 0, 0.4001], ["Nb", "1a", 0, 0, 0], ["Mn", "1d", 0.5, 0.5, 0.5], ["Mn", "2h", 0.5, 0.5, 0.1003], ["Mn", "2h", 0.5, 0.5, 0.3002]], "relaxed_in": "r²SCAN", "starting_structure": "a calculated one from the Open Quantum Materials Database"}, "ground_state": {"method": "r²SCAN", "program": "our DFT code", "energy_above_hull_meV_per_atom": 10, "magnetic_order": "none"}, "run_times": {"this_property": ["Our DFT code, r²SCAN single point with Bader charges (10 atoms, 676 k-points): 41 s on 4 vCPUs (AMD EPYC)."]}}